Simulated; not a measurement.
{"film": "amorphous Ga₂O₃", "defect": "an oxygen vacancy", "method": "Plane-wave PAW DFT in VASP 6.6.1, with the potentials In_d, Ga_d_GW, Zn, O and H, at 450 eV, in a periodic amorphous cell of about 72 metal atoms, made self-consistent at the one k-point (¼, ¼, ¼). Each run begins with a rough one in PBEsol, which in a charged cell gives a BRMIX warning, as it starts from neutral atoms. Every run is a single point at a structure that r²SCAN relaxed in our DFT code, in a cell that a learned potential had quenched. A defect's structure is a minimum from a search about one site. It needn't be the lowest there, nor its charge the stable one. The cell has one defect for about 100 O, and a uniform background cancels any charge. Its O are matched to the perfect film's by the least movement, which also names any vacant site, and a distance from the defect is from the nearest of that site and its H. r²SCAN and LAK are meta-GGAs, and HSE06 is a screened hybrid. A quadrupole coupling, as NMR sees it, is C_Q = eQV_zz/h, where V_zz is the largest principal value in size of the electric field gradient at the nucleus, with the atoms at rest and no spin. η is that tensor's asymmetry, from 0 to 1, and near 1 the sign of C_Q means little. Q is 2.85783 for ²H, −25.58 for ¹⁷O, 772 for ¹¹⁵In, 107 for ⁷¹Ga and 122 for ⁶⁷Zn, in mb (Pyykkö, Mol. Phys. 116, 1328, 2018), the last good to 8%. The cores are frozen, so their polarisation is left out. The atoms described are any H, any hydroxyl's O, the nearest metal to any H on metal and, where electrons are trapped, the nearby metal or pair of metals whose spheres gain most s electrons in r²SCAN. Beside an H, those must also match the metals that hold the electrons in our DFT code. If that leaves no O or no metal, the most changed one is added, which is that within 4 Å whose 1s level the defect moves most, up or down. In, Ga and Zn count as bonded to O within 2.65, 2.35 and 2.5 Å, and to H within 2.45, 2.2 and 2.25, and H to O within 1.3.", "film's_making": "The film is modelled by 8 cubic, periodic and stoichiometric cells of 180 atoms, with no surface and no hydrogen of their own. A learned potential cooled each from a melt, at 10 K/ps from 1,900 to 700 K, at no pressure. r²SCAN relaxed the cells to zero pressure, though a cube keeps a shear stress of about 1 GPa, and aged them: it put a vacancy (neutral, and +2) or a proton at each O, or a hydride beside each metal atom, relaxed, undid that and relaxed again, and kept any form that was over 0.04 eV lower with no O–O or metal–metal bond. A wider search can still find lower ones. A sputtered or ALD film isn't made so, and its structure may differ.", "known_errors": "Against PySCF's r²SCAN with all electrons in 11 small molecules, the gradients at In, Ga and Zn were on average 10 to 12% too small with the usual potentials, and 2 to 4% with semicore ones, which free the next s and p shells. With either they were about 4% too small at O, and 3% too large at H. In four cells of amorphous InGaZnO₄, semicore potentials raised In's by 10%, Ga's by 9% and Zn's by 4%. No value here is corrected for that. In five defects' cells with the usual potentials, a cutoff of 600 eV or four k-points moved an element's in r²SCAN by under 1% on average. No larger cell was tried, and no second code has repeated a film.", "lab_check": "Against seven measured couplings of Zn, Ga and O in crystalline oxides and hydroxides, r²SCAN's median miss was 20%, which misses our bar of 15%, LAK's 20% and HSE06's 18%. r²SCAN's were 20 to 26% too small at three Ga, 43% at the one Zn, and up to 17% too large at three O. With semicore potentials, which we tried afterwards, its median miss was 18%. We found none at In or H, or in a film.", "series": "Quadrupole couplings: oxygen vacancies in amorphous Ga₂O₃", "cell": {"name": "cell 1, site 178", "atoms_with_no_defect": "Ga72 O108", "side_Å": 12.95, "film's_density_g/cm³": 5.26}, "charge": "+2", "metals_about_the_vacant_site_in_the_perfect_film": "Ga3", "atoms_within_4_Å_of_the_defect_or_described_below,_by_their_numbers_in_this_cell,_xyz_in_Å": "the vacant site: 0.00 0.00 0.00; O 94: -1.25 1.16 -0.95; Ga 58: -1.34 1.63 0.77; Ga 6: -1.35 -0.36 -1.89; O 95: 0.06 -1.55 -1.98; Ga 26: 2.22 -1.09 1.03; O 114: -0.56 1.21 2.41; O 122: 2.97 0.47 0.14; O 157: -2.26 -1.76 -1.11; O 127: 2.09 0.12 2.50; O 148: 2.38 -2.26 -0.49; Ga 49: -0.89 -3.05 -1.30; O 109: 1.30 -2.48 2.04; Ga 12: 1.87 -1.88 -2.25; O 116: -0.90 3.36 0.30; O 102: 2.53 -0.12 -2.60; O 141: 0.40 2.36 -2.82; Ga 17: -0.77 3.34 -1.60; O 98: -0.36 -3.80 0.25; Ga 11: 1.00 1.41 3.48; O 177: -2.92 2.00 1.69", "nuclei": [{"nucleus": "¹⁷O of atom 157", "is": "the most changed O within 4 Å", "neighbours_(and_how_many_O_each_metal_has)": "Ga at 1.82 Å (5 O), Ga at 1.84 Å (4 O), Ga at 1.89 Å (4 O)", "from_the_defect_Å": 3.07, "in_the_perfect_film": "Ga at 1.81 Å (5 O), Ga at 1.84 Å (4 O), Ga at 1.88 Å (5 O)", "moved_from_there_Å": 0.09, "in_the_perfect_film_in_r²SCAN": {"C_Q_MHz": 5.07, "η": 0.46}, "C_Q_MHz": {"r²SCAN": 4.98, "LAK": 4.54, "HSE06": 5.22}, "η": {"r²SCAN": 0.63, "LAK": 0.64, "HSE06": 0.62}}, {"nucleus": "⁷¹Ga of atom 6", "is": "the most changed metal within 4 Å", "neighbours": "O at 1.78, 1.84, 1.85 and 1.86 Å; nearest metal Ga at 2.80 Å", "from_the_defect_Å": 2.35, "in_the_perfect_film": "O at 1.85, 1.88, 1.90, 2.00 and 2.02 Å; nearest metal Ga at 2.77 Å", "moved_from_there_Å": 0.37, "in_the_perfect_film_in_r²SCAN": {"C_Q_MHz": -24.3, "η": 0.28}, "C_Q_MHz": {"r²SCAN": 18.7, "LAK": 18.7, "HSE06": 19.5}, "η": {"r²SCAN": 0.89, "LAK": 0.9, "HSE06": 0.89}}], "other_atoms_within_4_Å": {"columns": "the atom (and its neighbours), its distance from the defect in Å, C_Q in MHz in the perfect film in r²SCAN, the same here in r²SCAN, LAK and HSE06, and η here in r²SCAN", "rows": ["O 94 (Ga3) 1.95 5.00 5.15 4.66 5.35 0.88", "Ga 58 (4 O, was 5 O) 2.25 18.4 -22.1 -22.1 -23.4 0.33", "O 95 (Ga3) 2.52 4.42 4.70 4.29 4.94 0.26", "Ga 26 (5 O) 2.67 6.6 19.0 19.2 19.9 0.30", "O 114 (Ga3) 2.75 4.61 5.08 4.75 5.23 0.87", "O 122 (Ga3) 3.02 4.48 5.06 4.64 5.25 0.65", "O 127 (Ga3, was Ga4) 3.26 2.52 3.72 3.53 3.84 0.88", "O 148 (Ga3) 3.32 3.58 3.26 3.12 3.36 0.61", "Ga 49 (4 O) 3.43 21.2 21.8 22.1 22.2 0.62", "O 109 (Ga3) 3.47 6.82 6.15 5.79 6.26 0.13", "Ga 12 (5 O) 3.48 -9.0 -10.1 -10.1 -10.4 0.81", "O 116 (Ga3) 3.49 6.58 5.46 5.04 5.66 0.55", "O 102 (Ga3) 3.63 4.82 5.28 4.98 5.41 0.26", "O 141 (Ga3) 3.70 6.34 6.76 6.39 6.93 0.27", "Ga 17 (5 O) 3.79 18.5 18.7 18.9 18.9 0.47", "O 98 (Ga3) 3.82 5.29 5.31 4.84 5.55 0.77", "Ga 11 (5 O) 3.88 -15.0 10.4 10.3 10.6 0.68", "O 177 (Ga3) 3.93 5.29 5.01 4.69 5.12 0.76"]}, "run_times": ["r²SCAN ground state, with core levels and field gradients, in VASP, 2 runs (179 to 180 atoms): 492 to 551 s each on 16 vCPUs (AMD EPYC).", "LAK ground state, with core levels and field gradients, in VASP (179 atoms): 758 s on 16 vCPUs (AMD EPYC).", "HSE06 ground state, with core levels and field gradients, in VASP (179 atoms): 3,303 s on 16 vCPUs (Intel Xeon)."]}